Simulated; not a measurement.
{"formula": "Ca2SiO4", "space_group": "Pnma", "property": "Seebeck coefficient against doping and temperature", "of": {"carriers": "electrons"}, "method": {"name": "Boltzmann equation at a constant relaxation time, on HSE06's bands with spin–orbit coupling, as our own script fitted them to its levels and r²SCAN's", "program": "The DFT code and BoltzTraP2 26.3.1", "known_error": "In our only tests with gaps over 1 eV in r²SCAN, on three oxides and TiCoSb, whose gaps reach 2.2 eV, it fell short of all 14 measured coefficients, typically by a third. Our checks add no k-points between the lines that a note describes, so a value can occasionally be off by several times what they show, above all where many bands cross near an edge, as in a supercell."}, "notes": ["Each mass is that of one parabolic band with as many electrons and the same conductivity or Seebeck coefficient.", "The values without an axis are for grains of all orientations side by side.", "While one sign of carrier conducts, the coefficient depends on how the relaxation time changes with energy, and not on its length. The second set of values has scattering in proportion to the density of states, which in doped crystals missed measurements by more, nearly always falling short, and sometimes had the wrong sign.", "The highest power factor is sought among the dopings of 10¹⁷ to 10²¹ per cm³ that give the coefficient the carriers' own sign, and leave the Fermi level within 0.5 eV of the gap.", "Doping only moves the Fermi level in the static crystal's bands, which is crude at 10²¹ per cm³. Phonon drag and polarons are left out, and whether the crystal can be so doped or so heated isn't calculated.", "The remaining notes are on the crystal's structure and ground state.", "The gap in r²SCAN is typically 20 to 30% too narrow, by our tests."], "values": {"net_doping_per_cm3": [1e+18, 1e+19, 1e+20, 1e+21], "seebeck_coefficient_microvolt_per_K": {"300 K": [-418, -226, -76, null], "600 K": [-508, -312, -135, null], "900 K": [-562, -365, -180, null]}, "seebeck_coefficient_with_scattering_by_density_of_states_microvolt_per_K": {"300 K": [-373, -184, -50, null], "600 K": [-460, -265, -96, null], "900 K": [-511, -314, -133, null]}, "seebeck_coefficient_by_axis_microvolt_per_K": {"a": {"300 K": [null, null, -76, null], "600 K": [-508, -312, -135, null], "900 K": [-563, -366, -180, null]}, "b": {"300 K": [-418, -226, -77, null], "600 K": [-510, -314, -137, null], "900 K": [-565, -368, -182, null]}, "c": {"300 K": [-417, -225, -74, null], "600 K": [-506, -310, -133, null], "900 K": [-559, -362, -175, null]}}, "conductivity_over_relaxation_time_1e18_per_ohm_m_s": {"300 K": [0.05, 0.5, 4.8, null], "600 K": [0.048, 0.48, 4.6, null], "900 K": [0.046, 0.46, 4.5, null]}, "conductivity_over_relaxation_time_by_axis_1e18_per_ohm_m_s": {"a": {"300 K": [null, null, 5.0, null], "600 K": [0.05, 0.5, 4.9, null], "900 K": [0.049, 0.48, 4.7, null]}, "b": {"300 K": [0.052, 0.52, 5.0, null], "600 K": [0.051, 0.5, 4.9, null], "900 K": [0.049, 0.49, 4.8, null]}, "c": {"300 K": [0.045, 0.45, 4.3, null], "600 K": [0.043, 0.43, 4.1, null], "900 K": [0.041, 0.41, 4.0, null]}}, "fermi_level_above_the_conduction_band_bottom_eV": {"300 K": [-0.06, 0.01, 0.13, null], "600 K": [-0.18, -0.05, 0.12, null], "900 K": [-0.31, -0.13, 0.09, null]}, "conductivity_mass_in_electron_masses": {"300 K": [0.57, 0.57, 0.59, null], "600 K": [0.59, 0.59, 0.61, null], "900 K": [0.61, 0.61, 0.63, null]}, "seebeck_mass_in_electron_masses": {"300 K": [0.55, 0.56, 0.57, null], "600 K": [0.56, 0.56, 0.57, null], "900 K": [0.57, 0.57, 0.58, null]}, "highest_power_factor_over_relaxation_time_1e10_W_per_m_K2_s": {"300 K": 3.1, "600 K": 8.5, "900 K": 15}, "doping_at_that_power_factor_per_cm3": {"300 K": 4e+19, "600 K": 1e+20, "900 K": 2e+20}, "seebeck_coefficient_at_that_power_factor_microvolt_per_K": {"300 K": -128, "600 K": -135, "900 K": -135}, "gap_of_these_bands_eV": 5.93}, "structure": {"cell": {"a": 11.206, "b": 6.748, "c": 5.075}, "sites": [["Ca", "4a", 0, 0, 0], ["Ca", "4c", 0.2193, 0.25, 0.4903], ["Si", "4c", 0.4036, 0.25, 0.9272], ["O", "4c", 0.0391, 0.25, 0.7028], ["O", "4c", 0.4073, 0.25, 0.2475], ["O", "8d", 0.1623, 0.5555, 0.297]], "relaxed_in": "r²SCAN", "starting_structure": "a measured one from the Crystallography Open Database"}, "ground_state": {"method": "r²SCAN", "program": "dft", "energy_above_hull_meV_per_atom": 0, "magnetic_order": "none"}, "notes_on_the_results": {"notes": ["The bands are r²SCAN's, corrected by a fit to HSE06's own levels at 38 k-points. Near the edges the fit misses a point that is left out of it by about 1 meV, on average.", "The bands have a gap of 5.93 eV, against a gap of 4.80 eV in r²SCAN with spin–orbit coupling.", "Within 0.3 eV of their bottom, the conduction bands have minima at Γ (one valley).", "The sums count the calculated bands' states within 1.2 eV of the band edges, with BoltzTraP2's limit on the Fermi function's argument (fd._FD_XMAX) set to 60. For the second set, our script finds the mean squared velocity at each energy in bins of 0.005 meV, on up to eight randomly shifted k-meshes.", "BoltzTraP2 interpolated the bands from 188 k-points that symmetry leaves distinct, and misses further points near the edges by about 1 meV. The crystal's lattice planes lie up to 11.2 Å apart, so each k-point near a band edge was put on a line of 12 across the zone, at right angles to those planes. As a check, the sums were repeated with lines of half as many, and with a Fourier series that is smoother from one line to the next, each time with other random shifts. That changes the given tables of Seebeck coefficients and conductivities by 4% or less, with a coefficient's size taken as at least 86 μV/K and at most 500. Any that it changes by over 5%, or doesn't give, is null, as is an axis's coefficient wherever its conductivity is. So is any mass or power factor that rests on one, or itself changes by over 10%, or whose best doping isn't settled.", "A Seebeck coefficient is also null where the Fermi level would lie over 0.5 eV beyond the gap, which wasn't calculated."]}, "run_times": {"this_property": ["r²SCAN+SOC single point with band energies, 6 runs (28 atoms, 24 k-points): from 21 s (bands at 8 k-points) to 2.7 min (bands at 61 k-points) on 16 vCPUs, summing to 6.6 min.", "Gaussian-process model of a hybrid's correction to the bands, 3 runs: 1 to 2 s each on 4 vCPUs (AMD EPYC), summing to 4 s.", "HSE06+SOC single point with band energies, 5 runs (28 atoms, 18 k-points, bands at 6 k-points, light settings): 1.8 to 2.0 min each on 32 vCPUs (AMD EPYC), summing to 9.4 min.", "BoltzTraP2, band interpolation and Boltzmann transport, 3 runs (28 atoms, 20 bands): from 22 s (188 irreducible k-points) to 26 s (110 irreducible k-points) on 4 vCPUs (Intel Xeon), summing to 71 s.", "BoltzTraP2, band interpolation and search for valleys (28 atoms, 20 bands, 72 irreducible k-points): 2 s on 4 vCPUs (Intel Xeon).", "Together these used 6.9 vCPU-hours."]}}